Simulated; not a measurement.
{"formula": "Sc2TaAl9", "space_group": "P4/mmm", "property": "electric field gradients and quadrupole couplings", "method": {"name": "r²SCAN", "program": "dft", "known_error": "In our tests on 74 crystals, 83 quadrupole couplings of various elements lay typically 10% from the measured ones, and within 25% four times in five, though small ones can be far off."}, "notes": ["The gradients are for atoms at rest. Vzz is the tensor's principal value of largest size. A coupling is the size of eQVzz/h, for the isotope's tabulated quadrupole moment Q (Stone, IAEA, INDC(NDS)-0833, 2021). A site's number counts its element's sites in the structure's order.", "Spin–orbit coupling is left out, which can move the gradients at and beside Ta. In our tests it moved some heavy elements' by next to nothing, and Bi's in Bi₂Se₃ by over half."], "caution": "Some of these results are doubtful; see the notes after them.", "structure": {"cell": {"a": 4.049, "c": 12.123}, "sites": [["Sc", "2g", 0, 0, 0.3302], ["Ta", "1a", 0, 0, 0], ["Al", "1c", 0.5, 0.5, 0], ["Al", "2e", 0, 0.5, 0.5], ["Al", "2h", 0.5, 0.5, 0.3301], ["Al", "4i", 0, 0.5, 0.1615]], "relaxed_in": "r²SCAN", "starting_structure": "a calculated one from the Alexandria database"}, "values": {"sites": {"Sc": {"Vzz_1e21_V_per_m2": 0.74, "asymmetry": 0.0, "isotope": "45Sc", "quadrupole_coupling_size_MHz": 3.94, "highest_NQR_line_MHz": 0.845}, "Ta": {"Vzz_1e21_V_per_m2": -7.76, "asymmetry": 0.0, "isotope": "181Ta", "quadrupole_coupling_size_MHz": 595, "highest_NQR_line_MHz": 127}, "Al1": {"Vzz_1e21_V_per_m2": 1.82, "asymmetry": 0.0, "Vzz_axis": "along c", "isotope": "27Al", "quadrupole_coupling_size_MHz": 6.45, "highest_NQR_line_MHz": 1.93}, "Al2": {"Vzz_1e21_V_per_m2": 1.88, "asymmetry": 0.09, "Vzz_axis": "at right angles to c", "isotope": "27Al", "quadrupole_coupling_size_MHz": 6.66, "highest_NQR_line_MHz": 1.99}, "Al3": {"Vzz_1e21_V_per_m2": 1.87, "asymmetry": 0.0, "Vzz_axis": "along c", "isotope": "27Al", "quadrupole_coupling_size_MHz": 6.63, "highest_NQR_line_MHz": 1.99}, "Al4": {"Vzz_1e21_V_per_m2": 1.92, "asymmetry": 0.09, "Vzz_axis": "at right angles to c", "isotope": "27Al", "quadrupole_coupling_size_MHz": 6.81, "highest_NQR_line_MHz": 2.04}}}, "ground_state": {"method": "r²SCAN", "program": "dft", "energy_above_hull_meV_per_atom": 57, "magnetic_order": "none"}, "notes_on_the_results": {"notes": ["By Löwdin's projections, Al2's p orbital along the axis of Vzz holds 0.65 electrons, and the two across it 0.79 each on average; Al3's p orbital along the axis of Vzz holds 0.66 electrons, and the two across it 0.80 each on average; Al4's p orbital along the axis of Vzz holds 0.65 electrons, and the two across it 0.78 each on average. These counts move charge from anions to cations, so they compare only between sites with like neighbours, and to about 0.03 electron. In our tests an imbalance of under 0.2 electron followed the gradient poorly.", "At Sc and Ta, a coarser mesh of k-points may change the gradient by up to a quarter, or by 0.04 × 10²¹ V/m² where it is small."]}, "run_times": {"this_property": ["r²SCAN single point with electric field gradients (12 atoms, 968 k-points): 7 s on 16 vCPUs (AMD EPYC).", "r²SCAN single point with electric field gradients (12 atoms, 432 k-points): 11 s on 4 vCPUs (AMD EPYC).", "r²SCAN single point (12 atoms, 432 k-points): 10 s on 4 vCPUs (AMD EPYC).", "Together these used 3.3 vCPU-minutes."]}}